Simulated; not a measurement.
{"reaction": "Si(vinyl)Cl3 → SiCl3 + vinyl", "what": "Loss of vinyl from trichloro(vinyl)silane as a radical, in the gas", "ligands": {"vinyl": "vinyl"}, "about": "Each species is calculated as one uncharged molecule in vacuum, in its lowest form found, whatever its form in a real solid, liquid or vapour. Molecules are chosen to fill series, and some have never been made.", "series": ["Loss of vinyl from M(vinyl)Cl3 as a radical, in the gas", "Loss of X from SiCl3X as a radical, in the gas", "Loss of vinyl from Si(vinyl)Z3 as a radical, in the gas"], "method": {"program": "The DFT code, in Gaussian basis sets, with all electrons and scalar relativity (X2C).", "structures": "Shapes, conformers and spins were searched with the learned potential OrbMol-v2. The lowest few of each spin were then relaxed in PBE0-D3(BJ), which also gave the harmonic vibrations. That used x2c-TZVPPall on C and H, and the energies' basis on other atoms.", "energies": "Single points on those structures, each with a search for lower electronic states, in x2c-TZVPPall (quadruple zeta from K on) with added diffuse functions, and with no counterpoise correction. Open shells are unrestricted, and so is a singlet where that lowers it. Each species has the spin that is lowest in ωB97M-V, which is the main method. ωB97M(2) is a double hybrid.", "CCSD(T)": "On restricted Hartree–Fock orbitals, in x2c-TZVPPall, plus MP2's change on going to x2c-QZVPPall with added diffuse functions. Hf to Hg instead have cc-pwCVTZ-PP and cc-pwCVQZ-PP, with core potentials. The valence is correlated, with any shells just under it, and the rest is frozen. It isn't extrapolated to a complete basis.", "thermal_terms": "An ideal gas at 1 bar, of rigid rotors with PBE0-D3(BJ)'s unscaled harmonic vibrations. The entropy of modes under about 100 cm⁻¹ is damped by Grimme's formula. Only one conformer counts, so entropies and free energies of floppy molecules are rough. All the methods share these terms, and the spin–orbit shift.", "charges_and_bond_orders": "Intrinsic charges and spin populations come from the DFT code's own form of intrinsic atomic orbitals, and bond orders are Wiberg–Mayer indices in similar orbitals.", "spin_orbit_coupling": "Only degenerate radicals' first-order lowering is counted, from their PBE0 orbitals, or for a free atom from the DFT code's built-in PBE atom."}, "check_against_measurements": "This reaction counts as unchecked, as the check had too few cases like it. On 36 measured main-group bond enthalpies (nearly all to H, halogens or alkyls, and none of them to Ga or In), ωB97M-V is off by a mean of 10 kJ/mol (3.1%), and passes the marks that were set beforehand.", "check_of_the_search": "Of 139 random reactions that were searched again, with 2.5 times the effort and other random starts, 0 of 263 species and 2 of 32 saddles came out over 4 kJ/mol lower. The largest fall in a barrier was 41 kJ/mol (13%). The reaction enthalpies moved by a mean of 0.1 kJ/mol (0.04%). That leaves out 1 whose repeat hadn't ended.", "products_less_reactants": {"enthalpy_at_298_K_kJ_per_mol": {"ωB97M-V": 425.3, "PBE0-D3(BJ)": 403.4, "r²SCAN-D4": 384.9, "ωB97M(2)": 428.2, "CCSD(T)": 420.8}, "agreement": "The 5 values agree on its sign. They span 43 kJ/mol, or 10% of ωB97M-V's.", "its_parts_kJ_per_mol": {"ωB97M-V electronic energy": 439.9, "spin–orbit shift": 0.0, "PBE0-D3(BJ) zero-point energy": -17.8, "heating to 298 K": 3.3}, "PBE0-D3(BJ)_entropy_at_298_K_J_per_mol_K": 178, "ωB97M-V_Gibbs_energy_at_1_bar_kJ_per_mol": {"298 K": 372, "500 K": 335, "700 K": 299}, "D3(BJ)_dispersion's_part_of_PBE0's_value_kJ_per_mol": 11.0}, "the_broken_bond_in_PBE0-D3(BJ)": {"ligand": "vinyl", "distances_Å": {"Si–C": 1.835}, "bond_order": 0.86, "relaxed_force_constant_N_per_m": 323, "ligand's_intrinsic_charge_e": -0.24, "ligand's_Bader_charge_e": -0.66, "electronic_energy_to_part_the_unrelaxed_fragments_kJ_per_mol": 434, "their_relaxation_afterwards_kJ_per_mol": {"the rest": -1, "the ligand": -16}}, "ceilings_on_the_rate": {"method": "A rough ceiling, as no path was searched: the equilibrium constant, times the rate at which the two products would rejoin if every collision of hard spheres 5 Å across did so, and at most kT/h. A barrier to rejoining, a change of spin or the need to line up makes the real rate lower, perhaps by powers of ten. It's the forward rate alone, in the high-pressure limit, so a small molecule at a reactor's pressure can be far slower, and a surface far faster. The rates aren't checked against measurements, and an error of 10 kJ/mol changes one 8-fold at 300 °C. The methods share their entropies, whose error can be tenfold too, and isn't in the spread.", "200 °C": {"log10_of_the_rate_per_s": {"ωB97M-V": -27.7, "PBE0-D3(BJ)": -25.2, "r²SCAN-D4": -23.2, "ωB97M(2)": -28.0, "CCSD(T)": -27.2}, "spread_across_methods_in_powers_of_ten": 4.8, "in_ωB97M-V": {"set_by": "the products' parting", "ΔH_kJ_per_mol": 425, "log10_of_the_prefactor_of_exp(−ΔH/RT)_per_s": 19.2}}, "300 °C": {"log10_of_the_rate_per_s": {"ωB97M-V": -19.5, "PBE0-D3(BJ)": -17.5, "r²SCAN-D4": -15.8, "ωB97M(2)": -19.7, "CCSD(T)": -19.1}, "spread_across_methods_in_powers_of_ten": 3.9, "in_ωB97M-V": {"set_by": "the products' parting", "ΔH_kJ_per_mol": 424, "log10_of_the_prefactor_of_exp(−ΔH/RT)_per_s": 19.2}}, "400 °C": {"log10_of_the_rate_per_s": {"ωB97M-V": -13.7, "PBE0-D3(BJ)": -12.0, "r²SCAN-D4": -10.6, "ωB97M(2)": -14.0, "CCSD(T)": -13.4}, "spread_across_methods_in_powers_of_ten": 3.4, "in_ωB97M-V": {"set_by": "the products' parting", "ΔH_kJ_per_mol": 423, "log10_of_the_prefactor_of_exp(−ΔH/RT)_per_s": 19.1}}}, "species": [{"species": "Si(vinyl)Cl3", "name": "trichloro(vinyl)silane", "formula": "C2H3Cl3Si", "spin": "singlet", "starts_relaxed": {"by the learned potential": 24, "by DFT, until clearly higher": 1}, "in_PBE0-D3(BJ)": {"bonds_to_the_centre": [{"ligand": "vinyl", "count": 1, "distances_Å": {"Si–C": 1.835}, "bond_order": 0.86, "relaxed_force_constant_N_per_m": 323, "ligand's_intrinsic_charge_e": -0.24}, {"ligand": "Cl", "count": 3, "distances_Å": {"Si–Cl": 2.038}, "bond_order": 0.89, "relaxed_force_constant_N_per_m": 288, "ligand's_intrinsic_charge_e": -0.3}], "angles_degrees": {"C–Si–Cl": [110, 111], "Cl–Si–Cl": [108, 109]}, "centre's_charge_e": {"intrinsic": 1.15, "Bader": 2.92}, "dipole_moment_D": 2.15, "highest_filled_level_eV": -8.65, "orbital_gap_eV": 7.38, "zero_point_energy_kJ_per_mol": 127.2, "entropy_at_298_K_J_per_mol_K": 376, "strongest_harmonic_infrared_bands_[cm⁻¹,km/mol]": [[607, 178], [618, 215], [739, 92], [1021, 40], [1441, 28]], "atoms_Å": "Si 0.000 0.000 0.000; C 1.077 -1.451 2.139; C -0.009 -1.138 1.440; H 2.051 -1.043 1.893; H 1.033 -2.128 2.985; H -0.968 -1.570 1.717; Cl -1.231 1.588 0.344; Cl 1.878 0.697 -0.367; Cl -0.680 -0.960 -1.664"}}, {"species": "SiCl3", "name": "silicon trichloride", "formula": "Cl3Si", "spin": "doublet", "⟨S²⟩_in_ωB97M-V": 0.752, "starts_relaxed": {"by the learned potential": 16, "by DFT, until clearly higher": 3}, "in_PBE0-D3(BJ)": {"bonds_to_the_centre": [{"ligand": "Cl", "count": 3, "distances_Å": {"Si–Cl": 2.043}, "bond_order": 0.97, "relaxed_force_constant_N_per_m": 277, "ligand's_intrinsic_charge_e": -0.28}], "angles_degrees": {"Cl–Si–Cl": [109]}, "centre's_charge_e": {"intrinsic": 0.83, "Bader": 2.2}, "centre's_intrinsic_spin_population": 0.73, "dipole_moment_D": 0.56, "highest_filled_level_eV": -7.11, "orbital_gap_eV": 3.62, "zero_point_energy_kJ_per_mol": 13.2, "entropy_at_298_K_J_per_mol_K": 320, "strongest_harmonic_infrared_bands_[cm⁻¹,km/mol]": [[162, 2], [237, 5], [470, 19], [586, 336]], "atoms_Å": "Si 0.000 0.000 0.000; Cl 1.492 -1.090 -0.872; Cl 0.584 1.951 0.158; Cl -0.384 -0.747 1.862"}}, {"species": "vinyl", "name": "vinyl radical", "formula": "C2H3", "smiles": "[CH]=C", "spin": "doublet", "⟨S²⟩_in_ωB97M-V": 0.762}], "run_times": ["search over shapes, conformers and spins, with the learned potential OrbMol-v2, 3 runs (4 to 9 atoms): 11 to 49 s each on 4 vCPUs (AMD EPYC).", "PBE0-D3(BJ) relaxations and vibrations, in the DFT code, 3 runs (4 to 9 atoms): 19 to 110 s each on 4 vCPUs (AMD EPYC).", "single points in four functionals, with PBE0's charges and bond orders, in the DFT code, 3 runs (4 to 9 atoms): 15 to 75 s each on 4 vCPUs (AMD EPYC).", "CCSD(T) in a triple-zeta basis, and MP2 in a quadruple-zeta one, in the DFT code (9 atoms): 36 s on 16 vCPUs (AMD EPYC).", "CCSD(T) in a triple-zeta basis, and MP2 in a quadruple-zeta one, in the DFT code (4 atoms): 19 s on 8 vCPUs (AMD EPYC).", "CCSD(T) in a triple-zeta basis, and MP2 in a quadruple-zeta one, in the DFT code (5 atoms): 8 s on 4 vCPUs (AMD EPYC).", "PBE0-D3(BJ) single points of the two unrelaxed fragments, in the DFT code (4 atoms): 6 s on 4 vCPUs (AMD EPYC)."]}